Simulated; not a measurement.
{"formula": "Ba2PtHfO6", "space_group": "Fm-3m", "property": "Seebeck coefficient against doping and temperature", "of": {"carriers": "electrons"}, "method": {"name": "Boltzmann equation at a constant relaxation time, on HSE06's bands with spin–orbit coupling, as our own script fitted them to its levels and r²SCAN's", "program": "The DFT code and BoltzTraP2 26.3.1", "known_error": "In our only tests with gaps over 1 eV in r²SCAN, on three oxides and TiCoSb, whose gaps reach 2.2 eV, it fell short of all 14 measured coefficients, typically by a third."}, "notes": ["BoltzTraP2 interpolated the bands from 204 k-points that symmetry leaves distinct, and misses further points near the edges by about 1 meV.", "Each mass is that of one parabolic band with as many electrons and the same conductivity or Seebeck coefficient.", "While one sign of carrier conducts, the coefficient depends on how the relaxation time changes with energy, and not on its length. The second set of values has scattering in proportion to the density of states, which in doped crystals missed measurements by more, nearly always falling short, and sometimes had the wrong sign.", "Doping only moves the Fermi level in the static crystal's bands, which is crude at 10²¹ per cm³. Phonon drag and polarons are left out, and whether the crystal can be so doped or so heated isn't calculated.", "The remaining notes are on the crystal's structure and ground state.", "In our tests on compounds of Rh, Ir, Pd, Pt or Au with oxygen or a halogen, the gap in r²SCAN was typically 30 to 50% narrower than HSE06's, which may itself be too wide.", "With spin–orbit coupling a gap in r²SCAN is usually too narrow, so it needn't be nearer the real one than the gap without."], "caution": "Some of these results are doubtful; see the notes after them.", "values": {"net_doping_per_cm3": [1e+18, 1e+19, 1e+20, 1e+21], "seebeck_coefficient_microvolt_per_K": {"300 K": [-641, -443, -247, -81], "600 K": [-721, -522, -326, -143], "900 K": [-768, -570, -372, -182]}, "seebeck_coefficient_with_scattering_by_density_of_states_microvolt_per_K": {"300 K": [-603, -405, -215, -42], "600 K": [-679, -481, -284, -102], "900 K": [-727, -529, -332, -146]}, "conductivity_over_relaxation_time_1e18_per_ohm_m_s": {"300 K": [0.054, 0.54, 5.3, 46], "600 K": [0.047, 0.47, 4.7, 42], "900 K": [0.042, 0.42, 4.2, 39]}, "fermi_level_above_the_conduction_band_bottom_eV": {"300 K": [-0.13, -0.07, 0.0, 0.1], "600 K": [-0.31, -0.19, -0.07, 0.08], "900 K": [-0.52, -0.34, -0.16, 0.05]}, "conductivity_mass_in_electron_masses": {"300 K": [0.52, 0.52, 0.53, 0.61], "600 K": [0.6, 0.6, 0.6, 0.67], "900 K": [0.67, 0.67, 0.68, 0.73]}, "seebeck_mass_in_electron_masses": {"300 K": [3.1, 3.1, 3.1, 2.8], "600 K": [2.9, 2.9, 2.9, 2.8], "900 K": [2.8, 2.8, 2.8, 2.7]}, "highest_power_factor_over_relaxation_time_1e10_W_per_m_K2_s": {"300 K": 38, "600 K": 87, "900 K": 130}, "doping_at_that_power_factor_per_cm3": {"300 K": 3e+20, "600 K": 8e+20, "900 K": 1e+21}, "seebeck_coefficient_at_that_power_factor_microvolt_per_K": {"300 K": -162, "600 K": -156, "900 K": -182}, "gap_of_these_bands_eV": 3.36}, "structure": {"cell": {"a": 8.187}, "sites": [["Ba", "8c", 0.25, 0.25, 0.25], ["Pt", "4a", 0, 0, 0], ["Hf", "4b", 0.5, 0.5, 0.5], ["O", "24e", 0.2474, 0, 0]], "relaxed_in": "r²SCAN", "starting_structure": "a calculated one from the Alexandria database"}, "ground_state": {"method": "r²SCAN", "program": "dft", "energy_above_hull_meV_per_atom": 0, "magnetic_order": "none"}, "notes_on_the_results": {"notes": ["The bands are r²SCAN's, corrected by a fit to HSE06's own levels at 43 k-points. Near the edges the fit misses a point that is left out of it by about 1 meV, on average.", "The bands have a gap of 3.36 eV, against a gap of 2.01 eV in r²SCAN with spin–orbit coupling.", "Within 0.3 eV of their bottom, the conduction bands have minima at Γ (one valley, shared by 2 bands) and at X (3 valleys, 0.16 eV higher). Valleys with a barrier of under 15 meV between them count as one.", "The highest power factor is sought among the dopings of 10¹⁷ to 10²¹ per cm³ that give the coefficient the carriers' own sign, and leave the Fermi level within 0.5 eV of the gap. At 900 K it is still rising at one of those limits."]}, "run_times": {"this_property": ["r²SCAN+SOC single point with band energies, 3 runs (10 atoms, 4×4×4 k-mesh): from 10 s (bands at 4 k-points) to 14 s (bands at 20 k-points) on 4 vCPUs (AMD EPYC), summing to 34 s.", "r²SCAN+SOC single point with band energies, 2 runs (10 atoms, 4×4×4 k-mesh): 16 s (bands at 91 k-points) and 22 s (bands at 122 k-points) on 16 vCPUs (AMD EPYC).", "Gaussian-process model of a hybrid's correction to the bands, 3 runs: 1 to 2 s each on 4 vCPUs (Intel Xeon), summing to 4 s.", "HSE06+SOC single point with band energies, 2 runs (10 atoms, 3×3×3 k-mesh, light settings): 44 s (bands at 17 k-points) and 74 s (bands at 22 k-points) on 16 vCPUs.", "BoltzTraP2, band interpolation and Boltzmann transport (10 atoms, 6 bands, 204 irreducible k-points): 5 s on 4 vCPUs (Intel Xeon).", "BoltzTraP2, band interpolation and search for valleys (10 atoms, 6 bands, 204 irreducible k-points): 4 s on 4 vCPUs (Intel Xeon).", "Together these used 45 vCPU-minutes."]}}